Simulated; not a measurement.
{"formula": "C2H10CrN2O4", "space_group": "P2_12_12_1", "property": "refractive index and optical absorption", "method": {"name": "r²SCAN+U+rVV10 by independent particles, moved to HSE06's gap, without excitons, local fields, phonons or spin–orbit coupling", "program": "dft", "known_error": "In our tests on three crystals of molecules or rare-gas atoms the refractive index was 6 to 9% too high, partly because their relaxed cells are denser than the measured ones."}, "notes": ["The onsets rest on HSE06's gap, which is too narrow in such crystals, and leave out excitons, which lower a real edge and so take back much of that error, or reverse it. In our two tests, that gap lay 0.3 and 0.4 eV above the measured edge of absorption.", "Coordinates of k are in the reciprocal axes of the conventional cell.", "The remaining notes are on the crystal's structure and ground state.", "In our tests on oxides, the gap in r²SCAN with a U missed measured ones by 0.5 eV on average, and was about as often too wide as too narrow."], "structure": {"cell": {"a": 6.472, "b": 8.748, "c": 11.824}, "sites": [["N", "4a", 0.0334, 0.1495, 0.3088], ["N", "4a", 0.0505, 0.1145, 0.9106], ["H", "4a", 0.059, 0.661, 0.1197], ["H", "4a", 0.0361, 0.6187, 0.5152], ["H", "4a", 0.059, 0.6443, 0.2634], ["H", "4a", 0.0493, 0.6277, 0.6579], ["H", "4a", 0.0523, 0.9184, 0.3518], ["H", "4a", 0.0583, 0.8822, 0.8671], ["H", "4a", 0.1315, 0.2438, 0.2993], ["H", "4a", 0.1521, 0.2066, 0.9117], ["H", "4a", 0.2107, 0.9758, 0.2353], ["H", "4a", 0.2195, 0.9341, 0.9823], ["Cr", "4a", 0.1609, 0.5108, 0.8923], ["C", "4a", 0.1552, 0.0069, 0.3194], ["C", "4a", 0.1646, 0.9686, 0.8992], ["O", "4a", 0.0713, 0.9448, 0.6041], ["O", "4a", 0.1767, 0.639, 0.3937], ["O", "4a", 0.202, 0.6096, 0.775], ["O", "4a", 0.2092, 0.6179, 0.0016]], "relaxed_in": "r²SCAN+U+rVV10 (U = 1 eV on Cr)", "starting_structure": "a measured one from the Crystallography Open Database"}, "values": {"refractive_index_at_long_wavelengths": 1.75, "electronic_permittivity": 3.06, "refractive_index_at_589_nm": 1.79, "refractive_index_at_589_nm_by_polarisation": {"along a": 1.79, "along b": 1.78, "along c": 1.8}, "birefringence_at_long_wavelengths": 0.015, "birefringence_at_589_nm": 0.015, "abbe_number": 25, "onset_of_direct_absorption_at_1_per_μm_eV": 4.77, "onset_above_band_gap_eV": 0.01, "onset_of_direct_absorption_at_10_per_μm_eV": 4.78, "direct_absorption_at_589_nm_per_μm": 0, "efficiency_of_an_ideal_solar_cell_0.5_μm_thick_by_direct_absorption_percent": 0.0}, "ground_state": {"method": "r²SCAN+U+rVV10", "program": "dft", "energy_above_hull_meV_per_atom": 198, "magnetic_order": "none"}, "notes_on_the_results": {"notes": ["Every transition is moved up by 1.21 eV, which makes the least direct gap 4.77 eV, as in HSE06. That is also its band gap, to within 0.02 eV.", "The transition across r²SCAN+U+rVV10's least direct gap, at a point near k = (0.2, 0, 0), is weak: its Kane energy 2|p|²/m is 0.38 eV, as a mean over polarisations (0.33 along a, 0.78 along b and 0.02 along c). That is summed over the 2 transitions within about 0.03 eV of the lowest. The first transition at that point whose mean Kane energy is 1 eV or more lies 0.31 eV higher. But absorption is strong just above that gap, so the transition across the least direct gap doesn't describe the edge.", "Up to 12 eV, the mean ε₂, smoothed by 0.1 eV, has 5 peaks, of which the lowest in energy and the most prominent are 5.6 at 5.0 eV, 3.4 at 6.1 eV, 2.6 at 6.7 eV and 4.3 at 8.3 eV.", "The remaining notes are on the crystal's structure and ground state.", "Its volume ends 5% smaller than in the measured structure from which it began. The calculation leaves out thermal and zero-point expansion."]}, "run_times": {"this_property": ["HSE06 single point with band energies (76 atoms, 12 k-points, bands at 8 k-points): 96 s on 32 vCPUs (Intel Xeon).", "r²SCAN+U+rVV10 single point with independent-particle optics (76 atoms, 72 k-points, 36-point k-mesh for the optics, 323 bands, k·p interpolation between the k-points): 3.2 min on 16 vCPUs (Intel Xeon).", "r²SCAN+U+rVV10 single point with independent-particle optics (76 atoms, 72 k-points, 1 k-point for the optics, 130 empty bands): 2.5 min on 16 vCPUs (Intel Xeon).", "Together these used 2.4 vCPU-hours."]}}